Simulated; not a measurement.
{"formula": "Ba3F8", "space_group": "Cm", "property": "surface energy and band edges", "of": {"face": "(1 1 0)", "terminations": ["F, with Ba at 0.84 Å beneath it as cut", "F, with F at 0.22 Å and Ba at 0.33 Å beneath it as cut"]}, "method": {"name": "r²SCAN on a slab, with HSE06 for the band edges that are marked so", "program": "dft"}, "notes": ["The cut breaks 16.6 Ba–F (2.60 to 2.89 Å) bonds per nm², besides 3.3 Ba–F (3.32 Å) and 3.3 F–F (1.94 Å) contacts, for the two new faces together.", "The slab's two sides differ, so its energy and stress are their means, and any pair of numbers is in the order of the terminations.", "The slab is bare and stoichiometric. A learned potential (PET-OMat) chose its cut and starting positions, from which r²SCAN relaxed it, with its middle held.", "The remaining notes are on the crystal's structure and ground state.", "Where the moments lie on non-metals, the gap in r²SCAN can be far narrower than a hybrid functional's.", "r²SCAN can choose the wrong magnetic order, or give one to a crystal that really has none."], "caution": "Some of these results are doubtful; see the notes after them.", "structure": {"cell": {"a": 7.738, "b": 11.626, "c": 4.328, "beta": 94.58}, "sites": [["Ba", "2a", 0, 0, 0], ["Ba", "4b", 0.0308, 0.3181, 0.4941], ["F", "2a", 0.4301, 0, 0.1047], ["F", "2a", 0.6386, 0, 0.8808], ["F", "4b", 0.1124, 0.2192, 0.0089], ["F", "4b", 0.2144, 0.0832, 0.5301], ["F", "4b", 0.3554, 0.3732, 0.4862]], "relaxed_in": "r²SCAN", "starting_structure": "a calculated one from the Alexandria database", "slab": {"atoms": 33, "thickness_A": 19.3, "surface_cell": {"a": 4.33, "b": 6.98, "gamma": 87.5}}}, "values": {"mean_surface_energy_J_per_m2": null, "ionisation_energy_eV": null, "electron_affinity_eV": null}, "ground_state": {"method": "r²SCAN", "program": "dft", "energy_above_hull_meV_per_atom": 74, "magnetic_order": "ferromagnetic", "kind_of_order_is_decided_in_this_method": false}, "notes_on_the_results": {"notes": ["Those differ slightly, which adds to the error of any difference between the runs, and can by itself fail a check.", "The slab, or the cell that it's set against, may not have kept the crystal's state of spins and orbitals, since the slab has under a quarter of that cell's gap. So its figures are unreliable, and none is given as a value.", "The remaining notes are on the crystal's structure and ground state.", "The magnetic order is undecided, since the lowest states are too close to rank with confidence."], "on_the_method": {"known_error": "None applies, since it gives no value."}}, "run_times": {"this_property": ["The learned potential PET-OMat, first guess at the structure, which DFT may not use (11 atoms): 8 s on 4 vCPUs (AMD EPYC).", "The learned potential PET-OMat, screening and relaxations of candidate slabs, 3 runs (at most 96 atoms): from 1.8 min (1 face) to 11 min (14 faces) on 16 vCPUs (AMD EPYC), summing to 15 min.", "r²SCAN single point, 21 runs (spin-polarised): from 22 s (11 atoms, 189 k-points) to 19 min (55 atoms, 65 k-points, cell with vacuum) on 16 vCPUs, summing to 86 min.", "r²SCAN single point, 2 runs (11 atoms, spin-polarised): 33 s (60 k-points) and 40 s (70 k-points) on 4 vCPUs (Intel Xeon).", "r²SCAN relaxation in a fixed cell, 5 runs (spin-polarised, cell with vacuum): from 78 s (22 atoms, 12 k-points, 11 steps) to 11 min (33 atoms, 54 k-points, 12 steps) on 16 vCPUs, summing to 20 min.", "r²SCAN relaxation in a fixed cell, 2 runs (spin-polarised, cell with vacuum): 25 min (44 atoms, 4 k-points, 16 steps) and 29 min (55 atoms, 12 k-points, 7 steps) on 16 vCPUs (Intel Xeon).", "r²SCAN single point with band energies, 2 runs (spin-polarised, cell with vacuum): 93 s (55 atoms, 21 k-points, bands at 21 k-points) and 7.7 min (66 atoms, 16 k-points, bands at 20 k-points) on 16 vCPUs.", "r²SCAN single point with band energies (11 atoms, 45 k-points, bands at 1 k-point, spin-polarised): 20 s on 4 vCPUs (Intel Xeon).", "HSE06 single point with band energies (11 atoms, 45 k-points, bands at 6 k-points, spin-polarised): 55 s on 16 vCPUs (AMD EPYC).", "HSE06 single point, 3 runs (spin-polarised, cell with vacuum): from 1.7 min (22 atoms, 15 k-points) to 5.5 min (33 atoms, 8 k-points) on 16 vCPUs, summing to 9.8 min.", "Together these used 52 vCPU-hours.", "These runs were for 5 cuts of its faces together."]}}